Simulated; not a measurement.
{"formula": "Pd2SbTe3", "space_group": "P-3m1", "property": "Bader charges", "method": {"name": "r²SCAN, with Bader's analysis of the density", "program": "our DFT code", "known_error": "In our tests on over 100 crystals, our DFT code's and VASP's mean charges of an element differed by 0.01 e in the median, and by about 0.3 e at most, in perchlorates, where our DFT code's match a calculation with all the electrons."}, "notes": ["Sites are numbered by element in the order of the structure's list, and are given only where an element's atoms differ by 0.05 e or more.", "A Bader charge is not an oxidation state: in a salt it's usually smaller, and in an alloy it also counts how the atoms share the space.", "Our own script averages the atoms' charges, and gives any maximum of the density on a bond between two like atoms of a non-metal or metalloid to those atoms.", "Electrons between the atoms, as in an electride, count as an atom's unless the density has a maximum there.", "The values leave out spin–orbit coupling."], "values": {"mean_charges_e": {"Pd": -0.25, "Sb": 0.38, "Te": 0.04}, "charges_of_unlike_sites_e": {"Pd1": -0.13, "Pd2": -0.29}, "mean_basin_volumes_Å3": {"Pd": 18.9, "Sb": 25.8, "Te": 28.1}}, "structure": {"cell": {"a": 8.134, "c": 5.164}, "sites": [["Pd", "1a", 0, 0, 0], ["Pd", "3e", 0.5, 0, 0], ["Sb", "2d", "1/3", "2/3", 0.2816], ["Te", "6i", 0.1716, 0.8284, 0.7393]], "relaxed_in": "r²SCAN", "starting_structure": "a calculated one from the Alexandria database"}, "ground_state": {"method": "r²SCAN", "program": "our DFT code", "energy_above_hull_meV_per_atom": 40, "magnetic_order": "none"}, "run_times": {"this_property": ["Our DFT code, r²SCAN single point with Bader charges (12 atoms, 288 k-points): 30 s on 4 vCPUs (AMD EPYC)."]}}